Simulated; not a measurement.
{"formula": "Fe3TiSb2(PO4)6", "space_group": "P1", "property": "surface energy and band edges", "of": {"face": "(0 0 1)", "terminations": ["Fe, with SbO3 (out of FeSbO3) at 0.81 Å and P3O6 at 2.17 Å beneath it as cut", "Fe (out of FeSbO3), with 3 O at 1.04 Å beneath it as cut"]}, "method": {"name": "r²SCAN+U (U = 2.5 eV on Fe and 1.4 eV on Ti) on a slab", "program": "dft"}, "notes": ["The cut isn't flat, but goes round some atoms.", "The cut breaks 9.4 Fe–O (2.13 to 2.22 Å) bonds per nm², besides 4.7 Sb–O (2.95 to 2.99 Å) contacts, for the two new faces together.", "The slab's two sides differ, so its energy and stress are their means, and any pair of numbers is in the order of the terminations.", "With a U, the d or f electrons at a face may have several states, and no other was sought.", "The slab is bare and stoichiometric. A learned potential (PET-OMat) chose its cut.", "The values leave out spin–orbit coupling.", "The remaining notes are on the crystal's structure and ground state.", "In our tests on oxides, the gap in r²SCAN with a U missed measured ones by 0.5 eV on average, and was about as often too wide as too narrow.", "r²SCAN+U can choose the wrong magnetic order, or give one to a crystal that really has none.", "With a U, an order of the d orbitals can distort a crystal far more than it really does."], "caution": "The crystal's structure or ground state is in some doubt; see the notes after the results.", "values": {"mean_surface_energy_J_per_m2": null, "ionisation_energy_eV": null, "electron_affinity_eV": null}, "structure": {"cell": {"a": 8.606, "b": 8.608, "c": 8.895, "alpha": 61.13, "beta": 61.55, "gamma": 60.01}, "sites": [["Fe", "1a", 0, 0, 0], ["Fe", "1a", 0.1929, 0.198, 0.4129], ["Fe", "1a", 0.7012, 0.7011, 0.8985], ["Ti", "1a", 0.4992, 0.5012, 0.4983], ["Sb", "1a", 0.3283, 0.3375, 0.9988], ["Sb", "1a", 0.8405, 0.8423, 0.4776], ["P", "1a", 0.104, 0.4032, 0.6872], ["P", "1a", 0.3211, 0.8962, 0.1817], ["P", "1a", 0.4036, 0.8091, 0.6832], ["P", "1a", 0.598, 0.32, 0.1882], ["P", "1a", 0.8081, 0.1045, 0.6872], ["P", "1a", 0.8918, 0.6, 0.1887], ["O", "1a", 0.0795, 0.2456, 0.8619], ["O", "1a", 0.091, 0.4326, 0.193], ["O", "1a", 0.1386, 0.3677, 0.5196], ["O", "1a", 0.141, 0.8995, 0.1885], ["O", "1a", 0.2486, 0.8189, 0.8577], ["O", "1a", 0.26, 0.4652, 0.6557], ["O", "1a", 0.2831, 0.095, 0.188], ["O", "1a", 0.3672, 0.9762, 0.5146], ["O", "1a", 0.3779, 0.7476, 0.3489], ["O", "1a", 0.4311, 0.2871, 0.1882], ["O", "1a", 0.4637, 0.6223, 0.6537], ["O", "1a", 0.4828, 0.8787, 0.0076], ["O", "1a", 0.5195, 0.3764, 0.3556], ["O", "1a", 0.5887, 0.8067, 0.6848], ["O", "1a", 0.6204, 0.2624, 0.6606], ["O", "1a", 0.6339, 0.4811, 0.0137], ["O", "1a", 0.7452, 0.5204, 0.3502], ["O", "1a", 0.7646, 0.1368, 0.2012], ["O", "1a", 0.8033, 0.9214, 0.6905], ["O", "1a", 0.8244, 0.0744, 0.8606], ["O", "1a", 0.8771, 0.6374, 0.0095], ["O", "1a", 0.8927, 0.766, 0.2052], ["O", "1a", 0.919, 0.5866, 0.6904], ["O", "1a", 0.9729, 0.1413, 0.5179]], "relaxed_in": "r²SCAN+U (U = 2.5 eV on Fe and 1.4 eV on Ti)", "starting_structure": "a calculated one from the Materials Project", "slab": {"atoms": 108, "thickness_A": 22.2, "surface_cell": {"a": 8.61, "b": 8.61, "gamma": 60.0}}}, "ground_state": {"method": "r²SCAN+U", "program": "dft", "energy_above_hull_meV_per_atom": 52, "magnetic_order": "ferrimagnetic"}, "notes_on_the_results": {"notes": ["As cut, the slab seems to have an electric field inside, from a polar cut or from charge that passes between its sides, and it wasn't relaxed. Another termination of this face needn't have one. Such a field tilts a slab's levels, and makes its energy depend on its thickness. Its electrons may also have filled other orbitals than the crystal's, which can itself give a field. So its figures are unreliable, and none is given as a value.", "The remaining notes are on the crystal's structure and ground state.", "The crystal's relaxation began in space group R3 with 36 atoms in the primitive cell, and didn't keep that symmetry."], "on_the_method": {"known_error": "None applies, since it gives no value."}}, "run_times": {"this_property": ["The learned potential PET-OMat, first guess at the structure, which DFT may not use (36 atoms): 17 s on 4 vCPUs (AMD EPYC).", "The learned potential PET-OMat, screening and relaxations of candidate slabs, 7 runs: from 7 s (at most 96 atoms) to 13 min (at most 96 atoms, 7 faces) on 16 vCPUs, summing to 40 min.", "r²SCAN+U single point, 9 runs (spin-polarised): from 61 s (36 atoms, 96 k-points) to 55 min (180 atoms, 12 k-points, cell with vacuum) on 16 vCPUs (AMD EPYC), summing to 2.5 h.", "r²SCAN+U single point, 3 runs (spin-polarised, cell with vacuum): from 13 min (108 atoms, 16 k-points) to 84 min (108 atoms, 49 k-points) on 32 vCPUs, summing to 2.9 h.", "r²SCAN+U single point, out of memory, 2 runs (180 atoms, 35 k-points, spin-polarised, cell with vacuum): 1.9 to 2.8 min each on 32 vCPUs (Intel Xeon).", "r²SCAN+U single point with band energies, 2 runs (36 atoms, bands at 1 k-point, spin-polarised): 30 s (3×3×3 k-mesh) and 66 s (60 k-points) on 16 vCPUs (AMD EPYC).", "HSE06 single point with band energies, 2 runs (36 atoms, 3×3×3 k-mesh, bands at 2 k-points, spin-polarised): 2.9 to 3.8 min each on 32 vCPUs.", "PBEsol+U single point, 2 runs (36 atoms, 8 k-points, spin-polarised): 43 s each on 4 vCPUs (AMD EPYC).", "PBEsol+U search for the lowest filling of the orbitals (36 atoms, 8 k-points, spin-polarised, light settings): 4.1 min on 4 vCPUs (AMD EPYC).", "Together these used 149 vCPU-hours.", "These runs were for 4 cuts of its faces together."]}}